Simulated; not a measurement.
{"step": "SiCl3OC(CH3)(CHC(CH3)(O))* → SiCl2OC(CH3)(CHC(CH3)(O))* + Cl*", "face": "IrSi(011)", "about": "Part of a network of reactions for the thermal atomic layer deposition of IrSi on itself. The slab was cut from the crystal at rev-vdW-DF2's lattice (a = 5.556, b = 3.295, c = 6.265 Å), and is 7.4 Å thick, with its lowest 50% of atoms held and Si outermost. In rev-vdW-DF2 it had the lowest surface energy, by only 1 to 3%, of 38 endings of 9 low-index faces that aren't polar, each in its smallest cell, at chemical potentials midway between those of the film's equilibria with its two neighbouring solids. In rev-vdW-DF2's tests of this slab with Cl, CO and an adatom, a finer k-mesh than the energies' moved an energy of adsorption by up to 0.03 eV (1.6%), and more held layers by 0.07 eV (4.1%), where the percentages are of those energies' mean size.", "method": "Plane-wave PAW DFT in our DFT code. rev-vdW-DF2 made the structures and vibrations, from starts that learned potentials proposed, and r²SCAN+rVV10, optB88-vdW and RPBE are single points on those structures. optB88-vdW is close kin to rev-vdW-DF2, so their agreement shows little, and RPBE has no dispersion, so it binds large fragments too weakly. A star marks what is adsorbed. Each fragment is alone in its cell on a clean face, where a film that grows is crowded and rough. Energies are electronic, with no zero-point energy unless they say so. The slab is Ir48Si48, with its lowest 48 atoms held, in a cell of 1.57 nm² by 25 Å, with a dipole correction. Its k-mesh is 2×2 shifted for structures and 2×2 shifted for energies, which are extrapolated from a Gaussian smearing of 0.2 eV. Each energy had a search for lower electronic states. rev-vdW-DF2's also tested for a magnet, and the other methods have spin only where it found one. Wavenumbers are with the slab held still, so by the reduced mass the stretch of a bond to one of its atoms is too low, by up to about half where that atom is much the lighter. Reactants and products are each at their lowest found, and apart, from runs that aren't among those timed here. For a metal complex that any cycle doses, a whole silane, H2, O2, O3 and N2O, that is only among the forms in which it lands from the gas. Free molecules and solids were relaxed in rev-vdW-DF2 too, in cells and meshes of their own, and each method has one cutoff for them and the slab. Atoms count as bonded within 1.22 times the sum of their covalent radii plus 0.1 Å, and hollows of different stacking aren't told apart.", "search": "The learned potential PET-MAD began 18 scans and 40 guesses with the bonds half made, and refined the lowest, which it also tried at 24 other places. Another learned potential climbed from 32 copies of the lowest tops. DFT tried 4 of the lowest paths, and a lower one may exist. Moves between sites and conformers are taken to be faster than the step. One calculator jumped between all these structures, which is the likely cause of any warning on its trajectory's energy.", "known_errors": ["Against 15 barriers of small molecules on Ru, Rh, Ir and NiAl, derived from measurements (three are those of functionals that match molecular beams, one of them RPBE), the mean absolute error was 0.41 eV (46% of the mean size) in rev-vdW-DF2, 0.50 (55%) in r²SCAN+rVV10, 0.35 (39%) in optB88-vdW and 0.16 (18%) in RPBE. On average rev-vdW-DF2 put the 7 from the gas 0.56 eV (77%) too low, the 5 splittings on the surface 0.29 eV (31%) too low and the 3 recombinations 0.28 eV (22%) too high. In rev-vdW-DF2, 29 differences between them of over 0.2 eV (0.87 on average) were 58% off, and 86% had the right sign. So rev-vdW-DF2 missed our pass mark (0.2 eV and 25%, with differences under 50% off and 85% right in sign). RPBE met it. Trends between faces are barely tested. No measured case had a halogen, a precursor or a large ligand, or was on Mo or a silicide.", "A random 162 steps were searched again on PET-MAD alone, about three times as hard and from another seed. In rev-vdW-DF2 its top was over 0.1 eV lower (about 14% of a typical barrier) in 24, and that much higher in 11. Only 10 of the lower ones were converged saddles that lead to the products, and those were at most 0.5 eV lower.", "As a test of the program alone, VASP made r²SCAN+rVV10 single points on the same structures for 1099 steps of smaller fragments without spin. Its barriers differed from our DFT code's by a mean 0.004 eV (0.6% of their mean size), and by at most 0.03."], "outcome": "The top is a saddle that was converged on DFT's forces, with a negative curvature along its mode. DFT relaxations from its two sides gave the structures before and after it. Those could stop at 0.05 eV/Å, so either may be a shelf and no true minimum.", "top_above_the_reactants_eV": {"rev-vdW-DF2": 0.77, "r²SCAN+rVV10": 0.85, "optB88-vdW": 0.8, "RPBE": 0.97, "range": "0.20 eV, 24% of their mean size (0.08 eV without RPBE)"}, "top_above_the_free_molecule_eV": {"rev-vdW-DF2": -1.4, "r²SCAN+rVV10": -1.68, "optB88-vdW": -1.53, "RPBE": 0.5, "range": "2.18 eV, 171% of their mean size (0.28 eV without RPBE)", "signs": "differ, but only by RPBE's"}, "reaction_energy_eV": {"rev-vdW-DF2": -1.28, "r²SCAN+rVV10": -1.44, "optB88-vdW": -1.13, "RPBE": -1.09, "range": "0.35 eV, 28% of their mean size (0.31 eV without RPBE)", "signs": "agree"}, "rates": {"about": "By transition-state theory, at kT/h over the highest in free energy of the top and the two sides, with no tunnelling, diffusion or count of equivalent paths. Where two fragments meet, a constant is per site, and is to be multiplied by both coverages. The adsorbate's atoms vibrate harmonically on a rigid slab, with imaginary modes and those under 50 cm⁻¹ raised to that, which understates the entropy of what is loosely bound.", "°C": [200, 300, 400], "forward": {"rev-vdW-DF2_zero_point_change_to_the_top_eV": -0.02, "rev-vdW-DF2_prefactor_over_the_top_at_300_°C_per_s": "1.5e+12", "log10_rate_constant_per_s": {"rev-vdW-DF2": [4.2, 5.6, 6.6], "r²SCAN+rVV10": [3.3, 4.9, 6.0], "optB88-vdW": [3.9, 5.3, 6.4], "RPBE": [2.1, 3.9, 5.1], "range": [2.1, 1.7, 1.5], "range_without_RPBE": [0.9, 0.7, 0.6]}}, "backward": {"rev-vdW-DF2_zero_point_change_to_the_top_eV": -0.01, "rev-vdW-DF2_prefactor_over_the_top_at_300_°C_per_s": "5.0e+12", "log10_rate_constant_per_s": {"rev-vdW-DF2": [-9.0, -5.2, -2.5], "r²SCAN+rVV10": [-11.6, -7.4, -4.4], "optB88-vdW": [-7.7, -4.1, -1.6], "RPBE": [-9.0, -5.2, -2.5], "range": [3.9, 3.3, 2.8], "range_without_RPBE": [3.9, 3.3, 2.8]}}, "from_the_gas": {"about": "Of an ideal gas that is trapped at every collision, and then either leaves or takes this step, on 15 sites a nm².", "collisions_per_site_and_s_at_10_Pa": [5300.0, 4800.0, 4400.0], "log10_chance_per_collision": {"rev-vdW-DF2": [0.0, 0.0, 0.0], "r²SCAN+rVV10": [0.0, 0.0, 0.0], "optB88-vdW": [0.0, 0.0, 0.0], "RPBE": [-12.7, -11.6, -10.9], "range": [12.7, 11.6, 10.9], "range_without_RPBE": [0.0, 0.0, 0.0]}}}, "in_rev-vdW-DF2": {"apart": {"SiCl3OC(CH3)(CHC(CH3)(O))*": "O to 1 Si; C to 1 Si", "SiCl2OC(CH3)(CHC(CH3)(O))*": "O to 1 Si; C to 1 Si; Si to 1 Ir and 1 Si; Cl to 1 Si", "Cl*": "Cl to 1 Si"}, "along_the_path": {"before": {"eV_against_the_top_on_the_structures_mesh": -0.7, "parting_Si15–Cl18_Å": 2.06, "bonded": "O to 1 Si; C to 1 Si"}, "top": {"eV_against_the_top_on_the_structures_mesh": 0.0, "parting_Si15–Cl18_Å": 2.33, "bonded": "O to 1 Si; C to 1 Si; Cl to 1 Si"}, "after": {"eV_against_the_top_on_the_structures_mesh": -1.94, "parting_Si15–Cl18_Å": 3.65, "bonded": "O to 1 Si; C to 1 Si; Si to 1 Ir; Cl to 1 Si"}}, "at_the_top": {"bonds_to_the_slab_Å": {"O6–Si(s)": [1.69], "C9–Si(s)": [1.97], "Cl18–Si(s)": [2.25]}, "own_bonds_Å": {"C1–C5": 1.49, "C5–O6": 1.39, "C5–C7": 1.35, "C7–C9": 1.5, "C9–C10": 1.53, "C9–O14": 1.45, "O14–Si15": 1.61, "Si15–Cl16": 2.1, "Si15–Cl17": 2.08, "Si15–Cl18": 2.33}, "bader_charge_e": -1.65, "bader_charges_e": {"C1": 0.03, "C5": 0.48, "O6": -1.35, "C7": -0.03, "C9": -0.1, "C10": 0.02, "O14": -1.34, "Si15": 2.6, "Cl16": -0.7, "Cl17": -0.71, "Cl18": -0.7}, "work_function_eV": {"clean": 4.95, "with_it": 5.05}, "largest_move_of_a_slab_atom_Å": 0.26, "wavenumbers_cm-1": "123i 38 55 72 78 83 91 128 140 151 175 188 201 221 231 249 260 266 302 339 356 428 431 482 502 509 592 644 753 786 861 923 999 1010 1015 1028 1066 1146 1161 1285 1351 1357 1407 1415 1420 1430 1611 2896 2933 2968 3008 3027 3034 3080", "structure_Å": "C1 0.00 0.00 2.80; H2 0.24 -0.64 1.94; H3 0.93 0.35 3.26; H4 -0.54 -0.63 3.52; C5 -0.87 1.14 2.37; O6 -2.08 0.72 1.84; C7 -0.52 2.43 2.51; H8 0.47 2.63 2.92; C9 -1.29 3.68 2.16; C10 -2.76 3.66 2.58; H11 -2.82 3.57 3.68; H12 -3.27 4.59 2.27; H13 -3.29 2.81 2.14; O14 -0.63 4.74 2.90; Si15 -0.55 6.34 2.72; Cl16 -2.37 7.35 2.42; Cl17 -0.21 7.01 4.66; Cl18 1.70 6.73 2.30; Si(s) -2.28 0.66 0.17; Si(s) -1.04 3.94 0.23; Si(s) 1.56 6.60 0.06"}}, "notes": ["SiCl3OC(CH3)(CHC(CH3)(O))* is taken as it lands from the gas, with no full bond from its Si to the slab. A form with one may be much lower, and may be the one in which it lands on another face."], "run_times": ["a search for a fragment's poses with the learned potential PET-MAD (114 atoms): 1,282 s on 16 vCPUs (Intel Xeon).", "a search for a step's saddles with the learned potential PET-MAD (114 atoms): 2,232 s on 16 vCPUs (Intel Xeon).", "rev-vdW-DF2 search for a saddle and its ends in our DFT code, with the learned potential PET-MAD choosing the steps, 2 runs (114 atoms): 1,076 to 2,188 s each on 16 vCPUs (AMD EPYC, Intel Xeon).", "rev-vdW-DF2 relaxation of a slab in our DFT code (96 atoms): 55 s on 16 vCPUs (AMD EPYC).", "rev-vdW-DF2 single point on a slab in our DFT code, with a search for lower electronic states, 3 runs (96 to 114 atoms): 29 to 348 s each on 16 vCPUs (AMD EPYC).", "r²SCAN+rVV10 single point on a slab in our DFT code, with a search for lower electronic states, 2 runs (96 to 114 atoms): 116 to 161 s each on 16 vCPUs (AMD EPYC).", "optB88-vdW single point on a slab in our DFT code, with a search for lower electronic states, 2 runs (96 to 114 atoms): 31 to 67 s each on 16 vCPUs (AMD EPYC, Intel Xeon).", "RPBE single point on a slab in our DFT code, with a search for lower electronic states, 2 runs (96 to 114 atoms): 21 to 134 s each on 16 vCPUs (AMD EPYC, Intel Xeon).", "searches for saddles and their ends with a learned potential, and not DFT (114 atoms): 13 s on one shared H100.", "rev-vdW-DF2 force constants of an adsorbate by finite differences in our DFT code, 3 runs (114 atoms): 796 to 906 s each on 16 vCPUs (AMD EPYC)."]}